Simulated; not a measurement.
{"reaction": "NiCl2(AsH3) → NiCl2 + AsH3", "what": "Loss of AsH3 from (arsine)dichloronickel as a neutral molecule, in the gas", "ligands": {"AsH3": "arsine"}, "about": "Each species is calculated as one uncharged molecule in vacuum, in its lowest form found, whatever its form in a real solid, liquid or vapour. Molecules are chosen to fill series, and some have never been made.", "series": ["Loss of AsH3 from MCl2(AsH3) as a neutral molecule, in the gas", "Loss of L from NiCl2L as a neutral molecule, in the gas"], "method": {"program": "The DFT code, in Gaussian basis sets, with all electrons and scalar relativity (X2C).", "structures": "Shapes, conformers and spins were searched with the learned potential OrbMol-v2. The lowest few of each spin were then relaxed in PBE0-D3(BJ), which also gave the harmonic vibrations. That used x2c-TZVPPall on C and H, and the energies' basis on other atoms.", "energies": "Single points on those structures, each with a search for lower electronic states, in x2c-TZVPPall (quadruple zeta from K on) with added diffuse functions, and with no counterpoise correction. Open shells are unrestricted, and so is a singlet where that lowers it. Each species has the spin that is lowest in ωB97M-V, which is the main method. ωB97M(2) is a double hybrid. Its second-order term can fail badly for a partly filled d shell, above all in the first row.", "CCSD(T)": "On restricted Hartree–Fock orbitals, in x2c-TZVPPall, plus MP2's change on going to x2c-QZVPPall with added diffuse functions. Hf to Hg instead have cc-pwCVTZ-PP and cc-pwCVQZ-PP, with core potentials. The valence is correlated, with any shells just under it, and the rest is frozen. It isn't extrapolated to a complete basis. Where CCSD(T)'s reference wasn't Hartree–Fock's lowest determinant, both runs of MP2 kept that reference, by maximum overlap. ", "thermal_terms": "An ideal gas at 1 bar, of rigid rotors with PBE0-D3(BJ)'s unscaled harmonic vibrations. The entropy of modes under about 100 cm⁻¹ is damped by Grimme's formula. Only one conformer counts, so entropies and free energies of floppy molecules are rough. All the methods share these terms, and the spin–orbit shift.", "charges_and_bond_orders": "Intrinsic charges and spin populations come from the DFT code's own form of intrinsic atomic orbitals, and bond orders are Wiberg–Mayer indices in similar orbitals.", "spin_orbit_coupling": "Only degenerate radicals' first-order lowering is counted, from their PBE0 orbitals, or for a free atom from the DFT code's built-in PBE atom."}, "check_against_measurements": "On 25 measured binding enthalpies of neutral ligands (mostly CO on transition metals, and amines and ethers on group 13), ωB97M-V is off by a mean of 13 kJ/mol (12%), and misses the marks that were set beforehand. Its changes between like molecules are 52% off, and 23 of the 27 clear ones have the right sign. The other methods' mean errors are PBE0-D3(BJ) 14% (a miss), r²SCAN-D4 17% (a miss), ωB97M(2) 27% (a miss), CCSD(T) 9.9% on 18. CCSD(T)'s leaves out 2 cases with a free Cu atom or opposed spins, withheld by a rule made after this check showed that such values can be far off.", "check_of_the_search": "Of 139 random reactions that were searched again, with 2.5 times the effort and other random starts, 0 of 263 species and 2 of 32 saddles came out over 4 kJ/mol lower. The largest fall in a barrier was 41 kJ/mol (13%). The reaction enthalpies moved by a mean of 0.1 kJ/mol (0.04%). That leaves out 1 whose repeat hadn't ended.", "doubts": ["Some of these results are doubtful; see the notes after them."], "products_less_reactants": {"enthalpy_at_298_K_kJ_per_mol": {"ωB97M-V": 59.2, "PBE0-D3(BJ)": 66.1, "r²SCAN-D4": 64.6, "ωB97M(2)": 70.3, "CCSD(T)": 59.0}, "agreement": "The 5 values agree on its sign. They span 11 kJ/mol, or 19% of ωB97M-V's.", "its_parts_kJ_per_mol": {"ωB97M-V electronic energy": 65.0, "spin–orbit shift": -0.2, "PBE0-D3(BJ) zero-point energy": -6.2, "heating to 298 K": 0.5}, "PBE0-D3(BJ)_entropy_at_298_K_J_per_mol_K": 112, "ωB97M-V_Gibbs_energy_at_1_bar_kJ_per_mol": {"298 K": 26, "500 K": 2, "700 K": -22}, "D3(BJ)_dispersion's_part_of_PBE0's_value_kJ_per_mol": 10.3}, "the_broken_bond_in_PBE0-D3(BJ)": {"ligand": "AsH3", "distances_Å": {"Ni–As": 2.432}, "bond_order": 0.4, "relaxed_force_constant_N_per_m": 74, "ligand's_intrinsic_charge_e": 0.18, "ligand's_Bader_charge_e": 0.24, "electronic_energy_to_part_the_unrelaxed_fragments_kJ_per_mol": 90, "their_relaxation_afterwards_kJ_per_mol": {"the rest": -11, "the ligand": -8}}, "ceilings_on_the_rate": {"method": "A rough ceiling, as no path was searched: the equilibrium constant, times the rate at which the two products would rejoin if every collision of hard spheres 5 Å across did so, and at most kT/h. A barrier to rejoining, a change of spin or the need to line up makes the real rate lower, perhaps by powers of ten. It's the forward rate alone, in the high-pressure limit, so a small molecule at a reactor's pressure can be far slower, and a surface far faster. The rates aren't checked against measurements, and an error of 10 kJ/mol changes one 8-fold at 300 °C. The methods share their entropies, whose error can be tenfold too, and isn't in the spread.", "200 °C": {"log10_of_the_rate_per_s": {"ωB97M-V": 9.2, "PBE0-D3(BJ)": 8.4, "r²SCAN-D4": 8.6, "ωB97M(2)": 8.0, "CCSD(T)": 9.2}, "spread_across_methods_in_powers_of_ten": 1.3, "in_ωB97M-V": {"set_by": "the products' parting", "ΔH_kJ_per_mol": 57, "log10_of_the_prefactor_of_exp(−ΔH/RT)_per_s": 15.5}}, "300 °C": {"log10_of_the_rate_per_s": {"ωB97M-V": 10.3, "PBE0-D3(BJ)": 9.7, "r²SCAN-D4": 9.8, "ωB97M(2)": 9.3, "CCSD(T)": 10.3}, "spread_across_methods_in_powers_of_ten": 1.0, "in_ωB97M-V": {"set_by": "the products' parting", "ΔH_kJ_per_mol": 56, "log10_of_the_prefactor_of_exp(−ΔH/RT)_per_s": 15.4}}, "400 °C": {"log10_of_the_rate_per_s": {"ωB97M-V": 11.1, "PBE0-D3(BJ)": 10.6, "r²SCAN-D4": 10.7, "ωB97M(2)": 10.2, "CCSD(T)": 11.1}, "spread_across_methods_in_powers_of_ten": 0.9, "in_ωB97M-V": {"set_by": "the products' parting", "ΔH_kJ_per_mol": 55, "log10_of_the_prefactor_of_exp(−ΔH/RT)_per_s": 15.4}}}, "species": [{"species": "NiCl2(AsH3)", "name": "(arsine)dichloronickel", "formula": "H3AsCl2Ni", "spin": "triplet", "⟨S²⟩_in_ωB97M-V": 2.008, "spins_tried": ["singlet", "triplet"], "electronic_energies_of_other_low_spins_over_this_one_kJ_per_mol": {"broken-symmetry singlet (a mixture of spins, with ⟨S²⟩ = 0.72 in ωB97M-V)": {"ωB97M-V": 41.2, "PBE0-D3(BJ)": 36.0, "r²SCAN-D4": 30.0, "ωB97M(2)": 8.4}}, "starts_relaxed": {"by the learned potential": 82, "by DFT, until clearly higher": 12}, "in_PBE0-D3(BJ)": {"bonds_to_the_centre": [{"ligand": "Cl", "count": 2, "distances_Å": {"Ni–Cl": 2.111}, "bond_order": 0.58, "relaxed_force_constant_N_per_m": 213, "ligand's_intrinsic_charge_e": -0.63}, {"ligand": "AsH3", "count": 1, "distances_Å": {"Ni–As": 2.432}, "bond_order": 0.4, "relaxed_force_constant_N_per_m": 74, "ligand's_intrinsic_charge_e": 0.18}], "angles_degrees": {"As–Ni–Cl": [99, 102], "Cl–Ni–Cl": [159]}, "centre's_charge_e": {"intrinsic": 1.07, "Bader": 0.97}, "centre's_intrinsic_spin_population": 1.62, "dipole_moment_D": 4.66, "highest_filled_level_eV": -7.8, "orbital_gap_eV": 4.26, "zero_point_energy_kJ_per_mol": 69.8, "entropy_at_298_K_J_per_mol_K": 395, "strongest_harmonic_infrared_bands_[cm⁻¹,km/mol]": [[103, 12], [463, 110], [893, 90], [2277, 54], [2301, 45]], "atoms_Å": "Ni 0.000 0.000 0.000; Cl -0.626 -1.972 0.420; Cl -0.092 2.106 -0.174; As 2.242 -0.341 -0.879; H 3.362 0.454 -0.276; H 2.480 0.020 -2.316; H 2.888 -1.695 -0.876"}}, {"species": "NiCl2", "name": "nickel dichloride", "formula": "Cl2Ni", "spin": "triplet", "⟨S²⟩_in_ωB97M-V": 2.007, "spins_tried": ["singlet", "triplet"], "electronic_energies_of_other_low_spins_over_this_one_kJ_per_mol": {"broken-symmetry singlet (a mixture of spins, with ⟨S²⟩ = 1.00 in ωB97M-V)": {"ωB97M-V": 66.2, "PBE0-D3(BJ)": 56.2, "r²SCAN-D4": 55.9, "ωB97M(2)": 49.9}}, "starts_relaxed": {"by the learned potential": 14, "by DFT, until clearly higher": 7}, "in_PBE0-D3(BJ)": {"bonds_to_the_centre": [{"ligand": "Cl", "count": 2, "distances_Å": {"Ni–Cl": 2.054}, "bond_order": 0.73, "relaxed_force_constant_N_per_m": 266, "ligand's_intrinsic_charge_e": -0.55}], "angles_degrees": {"Cl–Ni–Cl": [180]}, "centre's_charge_e": {"intrinsic": 1.11, "Bader": 1.05}, "centre's_intrinsic_spin_population": 1.67, "dipole_moment_D": 0.0, "highest_filled_level_eV": -9.29, "orbital_gap_eV": 4.77, "zero_point_energy_kJ_per_mol": 6.3, "entropy_at_298_K_J_per_mol_K": 284, "strongest_harmonic_infrared_bands_[cm⁻¹,km/mol]": [[526, 133]], "atoms_Å": "Ni 0.000 0.000 0.000; Cl -1.714 0.454 1.037; Cl 1.713 -0.454 -1.037"}}, {"species": "AsH3", "name": "arsine", "formula": "H3As", "smiles": "[AsH3]", "spin": "singlet"}], "notes_on_the_results": {"doubts": ["The DFT code warned of NiCl2 in CCSD(T) (reference not lowest), so that method's value is less sure."]}, "run_times": ["search over shapes, conformers and spins, with the learned potential OrbMol-v2, 3 runs (3 to 7 atoms): 18 to 62 s each on 4 vCPUs (AMD EPYC).", "PBE0-D3(BJ) relaxations and vibrations, in the DFT code, 3 runs (3 to 7 atoms): 25 to 4,548 s each on 4 vCPUs (AMD EPYC).", "single points in four functionals, with PBE0's charges and bond orders, in the DFT code, 5 runs (3 to 7 atoms): 11 to 415 s each on 4 vCPUs (AMD EPYC).", "CCSD(T) in a triple-zeta basis, and MP2 in a quadruple-zeta one, in the DFT code (7 atoms): 872 s on 8 vCPUs (AMD EPYC).", "CCSD(T) in a triple-zeta basis, and MP2 in a quadruple-zeta one, in the DFT code, 3 runs (3 to 4 atoms): 5 to 153 s each on 4 vCPUs (AMD EPYC, Intel Xeon).", "PBE0-D3(BJ) single points of the two unrelaxed fragments, in the DFT code (3 atoms): 32 s on 4 vCPUs (AMD EPYC)."]}